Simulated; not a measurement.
{"formula": "NaPt2S3", "space_group": "P6_3mc", "property": "electric field gradients and quadrupole couplings", "method": {"name": "r²SCAN", "program": "dft", "known_error": "In our tests on 74 crystals, 83 quadrupole couplings of various elements lay typically 10% from the measured ones, and within 25% four times in five, though small ones can be far off."}, "notes": ["The gradients are for atoms at rest. Vzz is the tensor's principal value of largest size. A coupling is the size of eQVzz/h, for the isotope's tabulated quadrupole moment Q (Stone, IAEA, INDC(NDS)-0833, 2021). A site's number counts its element's sites in the structure's order.", "Spin–orbit coupling is left out, which can move the gradients at and beside Pt. In our tests it moved some heavy elements' by next to nothing, and Bi's in Bi₂Se₃ by over half.", "The remaining notes are on the crystal's structure and ground state.", "The gap in r²SCAN is typically 20 to 30% too narrow, by our tests."], "caution": "Some of these results are doubtful; see the notes after them.", "values": {"sites": {"Na1": {"Vzz_1e21_V_per_m2": -0.7, "asymmetry": 0.0, "Vzz_axis": "along c", "isotope": "23Na", "quadrupole_coupling_size_MHz": 1.75, "highest_NQR_line_MHz": 0.874}, "Na2": {"Vzz_1e21_V_per_m2": -0.6, "asymmetry": 0.0, "Vzz_axis": "along c", "isotope": "23Na", "quadrupole_coupling_size_MHz": 1.5, "highest_NQR_line_MHz": 0.751}, "Pt1": {"Vzz_1e21_V_per_m2": null}, "Pt2": {"Vzz_1e21_V_per_m2": null}, "S1": {"Vzz_1e21_V_per_m2": -6.29, "asymmetry": 0.03, "isotope": "33S", "quadrupole_coupling_size_MHz": 10.6, "highest_NQR_line_MHz": 5.28}, "S2": {"Vzz_1e21_V_per_m2": -6.68, "asymmetry": 0.61, "isotope": "33S", "quadrupole_coupling_size_MHz": 11.2, "highest_NQR_line_MHz": 5.94}}}, "structure": {"cell": {"a": 7.085, "c": 11.348}, "sites": [["Na", "2a", 0, 0, 0], ["Na", "2b", "1/3", "2/3", 0.0917], ["Pt", "2b", "1/3", "2/3", 0.7908], ["Pt", "6c", 0.1658, 0.8342, 0.2987], ["S", "6c", 0.1599, 0.8401, 0.6925], ["S", "6c", 0.4992, 0.5008, 0.3993]], "relaxed_in": "r²SCAN", "starting_structure": "a guess, made by putting other elements into another crystal's structure, and relaxing or resizing it with learned potentials"}, "ground_state": {"method": "r²SCAN", "program": "dft", "energy_above_hull_meV_per_atom": 0, "magnetic_order": "none"}, "notes_on_the_results": {"notes": ["In 10²¹ V/m², Vzz comes out as +10.3 (asymmetry 0.00) at Pt1 and +21.1 (asymmetry 0.40) at Pt2. That isn't given as a value, since it's what is left of large parts that cancel, on which our codes have disagreed."]}, "run_times": {"this_property": ["r²SCAN single point with electric field gradients (24 atoms, 108 k-points): 54 s on 4 vCPUs (Intel Xeon)."]}}